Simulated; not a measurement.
{"formula": "NaGdCoWO6", "space_group": "P2_1", "property": "band gap and magnetic moments under pressure", "method": {"name": "r²SCAN+U (U = 2.3 eV on Co and 3 eV on W), from cells of slightly less and more volume with the shape and atoms relaxed, at 0 K", "program": "dft", "known_error": "In our tests of r²SCAN on nine mostly stiff crystals without moments, the gap's dE/d ln V was on average 1.0 eV from the measured one and its dE/dP 7 meV per GPa, though a soft crystal's error per GPa can be many times that, and those tests say nothing of a magnet's slopes."}, "notes": ["The slopes leave out spin–orbit coupling, which can change them.", "The remaining notes are on the crystal's structure and ground state.", "In our tests on oxides, the gap in r²SCAN with a U missed measured ones by 0.5 eV on average, and was about as often too wide as too narrow.", "r²SCAN+U can choose the wrong magnetic order, or give one to a crystal that really has none."], "values": {"gap_slope_with_pressure_meV_per_GPa": -20.1, "gap_slope_with_log_volume_eV": 2.88, "least_direct_gap_slope_with_log_volume_eV": 2.57, "log_moment_slope_with_log_volume": 0.02, "hydrostatic_bulk_modulus_GPa": 143}, "structure": {"cell": {"a": 5.388, "b": 5.543, "c": 7.811, "beta": 90.28}, "sites": [["Na", "2a", 0.2457, 0, 0.0008], ["Gd", "2a", 0.2637, 0.0968, 0.5004], ["Co", "2a", 0.2501, 0.5419, 0.7519], ["W", "2a", 0.2409, 0.5374, 0.2334], ["O", "2a", 0.0479, 0.2195, 0.7802], ["O", "2a", 0.074, 0.2422, 0.2137], ["O", "2a", 0.1504, 0.5061, 0.4938], ["O", "2a", 0.3313, 0.5689, 0.011], ["O", "2a", 0.4412, 0.8125, 0.312], ["O", "2a", 0.4698, 0.8403, 0.6905]], "relaxed_in": "r²SCAN+U (U = 2.3 eV on Co and 3 eV on W)", "starting_structure": "a calculated one from the Open Quantum Materials Database"}, "ground_state": {"method": "r²SCAN+U", "program": "dft", "energy_above_hull_meV_per_atom": 0, "band_gap_eV": 2.89, "band_gap_with_spin_orbit_eV": 2.82, "magnetic_order": "antiferromagnetic"}, "notes_on_the_results": {"notes": ["With 2% less and more volume (steps of 0.02 in ln V), and the shape and atoms relaxed, in the same magnetic order, the pressure changes by +3.00 and −2.72 GPa, which is a bulk modulus of 143 GPa. Each 1% of volume changes a by 0.33%, b by 0.31% and c by 0.36%, and the angles too.", "The r²SCAN+U gap changes by −58 meV when squeezed and by +57 meV when stretched, so dE/d ln V is 2.88 eV and dE/dP is −20.1 meV per GPa.", "The least direct gap changes by −52 meV when squeezed and by +51 meV when stretched, so its dE/d ln V is 2.57 eV and its dE/dP is −18.0 meV per GPa.", "The integral of the spin density's size, which is 1.00 μB per atom, changes by −0.05% when squeezed and by +0.04% when stretched, so d ln m/d ln V is 0.02."]}, "run_times": {"this_property": ["r²SCAN+U relaxation in a fixed cell, 7 runs (40 atoms, 96 k-points, spin-polarised): from 2.5 min (3 steps) to 4.5 min (6 steps) on 16 vCPUs (AMD EPYC), summing to 26 min.", "r²SCAN+U single point with band energies, 3 runs (40 atoms, 96 k-points, spin-polarised): from 1.7 min to 1.8 min (both of those: bands at 34 k-points) on 16 vCPUs, summing to 5.2 min.", "Together these used 8.3 vCPU-hours."]}}